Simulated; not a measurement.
{"formula": "C6H7Br2NO", "space_group": "P2_1/c", "property": "relaxed structure and formation energy", "method": {"name": "r²SCAN+rVV10", "program": "dft", "known_error": "On molecular and organic crystals with hydrogen in our tests, none with a Hubbard U, it put 14 formation energies 0.1 eV per atom below their measured enthalpies, and made volumes 5% too small, on average. Its competing phases and elements may have used any of our builds. Put on one zero, their energies agreed within 0.13 meV per atom in nine of ten, but about one magnetic run in fifty ended in another state."}, "notes": ["The hull is built from a list of measured and predicted phases of these elements, in the same method. Most of those were relaxed by a learned potential and then loosely by DFT, which in a few left the potential's cell as it was.", "The formation energy leaves out zero-point energy, which matters with so much hydrogen.", "The cohesive energy is relative to free atoms, and not to free molecules.", "An organic compound can lie far above the hull and still keep, since its bonds change only over high barriers.", "The groups are judged by their atoms' distances, and leave out bonds to metals.", "A label such as C1 counts that element's sites, in the structure's order.", "The formation energy is relative to graphite, H₂ molecules, O₂ molecules, N₂ molecules and solid Br₂.", "Our list of phases has no other structure of this formula, so none was compared.", "In a crystal of molecules, the gap in r²SCAN+rVV10 was typically 35 to 45% narrower than by G₀W₀ in our tests."], "values": {"formation_energy_eV_per_atom": -0.056, "energy_above_hull_meV_per_atom": 399, "cohesive_energy_eV_per_atom": 4.36, "band_gap_eV": 4.09, "gap_is_direct": false, "least_direct_gap_eV": 4.13, "density_g_per_cm3": 2.17, "volume_Å3_per_atom": 12.1, "magnetic_order": "none", "covalent_groups_of_non_metals_per_formula_unit": {"C6H7Br2NO": 1}, "dimensions_of_bonding": 0, "is_polar": false, "nearest_neighbours_Å": {"H–O": 0.98, "C–H": 1.08, "C–N": 1.15, "C–C": 1.48, "C–Br": 1.93}, "neighbours": {"C1": "1 N at 1.15 Å and 1 C at 1.48 Å (N–C–C 179°)", "C2": "1 H at 1.10 Å, 1 O at 1.40 Å and 2 C at 1.48 and 1.52 Å", "C3": "3 H at 1.09 Å and 1 C at 1.51 Å", "C4": "4 C (1 at 1.50, 1 at 1.51 and 2 at 1.52 Å)", "C5": "2 H at 1.08 Å (115° apart) and 2 C at 1.49 and 1.52 Å (C–C–C 60°)", "C6": "2 C at 1.49 and 1.50 Å (61° apart) and 2 Br at 1.93 and 1.94 Å", "H1": "1 O at 0.98 Å, facing 1 N at 1.91 Å (O–H···N 153°)", "H2, H3, H4, H5, H6 and H7": "1 C at 1.08 to 1.10 Å", "O": "1 H at 0.98 Å and 1 C at 1.40 Å", "N": "1 C at 1.15 Å", "Br1 and Br2": "1 C at 1.93 to 1.94 Å"}, "lowest_mixture_of_other_formulas": [{"formula": "NH4Br", "space_group": "P-43m", "share_of_atoms": 0.353, "formation_energy_eV_per_atom": -0.6, "structure_is_from": "the Materials Project"}, {"formula": "C", "share_of_atoms": 0.353}, {"formula": "(H3O)Br", "space_group": "R3m", "share_of_atoms": 0.294, "formation_energy_eV_per_atom": -0.827, "structure_is_from": "the Materials Project"}], "energy_above_that_mixture_meV_per_atom": 399}, "measured": ["Measured at 120 K: a = 14.447 Å, b = 6.624 Å, c = 9.490 Å and β = 108.59° (Crystal Structure Report Archive 1036, 1994; COD 1519135). The relaxed volume is 4.4% smaller. In the measured cell, the relaxed fractional coordinates put every atom but H within 0.08 Å of its measured place, and every H within 0.21 Å. A measured place of H is often rough, above all where it was found with X-rays, which hardly see H and put it too near the atom that it is bonded to.", "Measured: volume 12.66 Å³/atom (120 K, diffraction)."], "structure": {"cell": {"a": 14.275, "b": 6.499, "c": 9.327, "beta": 107.98}, "sites": [["C", "4e", 0.071, 0.0857, 0.2746], ["C", "4e", 0.1565, 0.1751, 0.3909], ["C", "4e", 0.2004, 0.6687, 0.0221], ["C", "4e", 0.2334, 0.0072, 0.4438], ["C", "4e", 0.2975, 0.53, 0.8429], ["C", "4e", 0.3396, 0.0732, 0.4911], ["H", "4e", 0.0819, 0.1419, 0.9756], ["H", "4e", 0.1295, 0.7272, 0.9511], ["H", "4e", 0.1844, 0.2022, 0.8341], ["H", "4e", 0.1914, 0.6177, 0.1286], ["H", "4e", 0.253, 0.7052, 0.544], ["H", "4e", 0.284, 0.064, 0.2424], ["H", "4e", 0.3216, 0.6857, 0.8326], ["O", "4e", 0.1303, 0.2506, 0.0146], ["N", "4e", 0.0056, 0.0142, 0.183], ["Br", "4e", 0.3746, 0.1386, 0.9972], ["Br", "4e", 0.4344, 0.5757, 0.1493]], "relaxed_in": "r²SCAN+rVV10", "before_relaxation": {"source": "a measured one from the Crystallography Open Database", "space_group": "P2_1/c", "cell": {"a": 14.447, "b": 6.624, "c": 9.49, "beta": 108.59}, "sites": [["C", "4e", 0.0726, 0.0891, 0.2732], ["C", "4e", 0.1581, 0.176, 0.3887], ["C", "4e", 0.2024, 0.6612, 0.0177], ["C", "4e", 0.2358, 0.0139, 0.4419], ["C", "4e", 0.2989, 0.526, 0.844], ["C", "4e", 0.3407, 0.0777, 0.491], ["H", "4e", 0.091, 0.1581, 0.9818], ["H", "4e", 0.143, 0.7207, 0.9488], ["H", "4e", 0.1852, 0.2117, 0.8432], ["H", "4e", 0.1886, 0.6119, 0.1064], ["H", "4e", 0.2539, 0.7363, 0.5468], ["H", "4e", 0.2868, 0.0563, 0.2529], ["H", "4e", 0.3192, 0.667, 0.8355], ["O", "4e", 0.1343, 0.2471, 0.011], ["N", "4e", 0.0072, 0.0193, 0.1841], ["Br", "4e", 0.3752, 0.1408, 0.996], ["Br", "4e", 0.4338, 0.5667, 0.1488]]}}, "notes_on_the_results": {"notes": ["DFT reaches this structure both by itself and after a learned potential has taken the relaxation's first steps. No distortion of lower symmetry was looked for, except any that an order of spins or orbitals brings, so the crystal may be unstable against one.", "The strongest bonds, judged by their lengths, form separate C₆H₇ONBr₂ groups, and the shortest contact between those is H–N at 1.91 Å. Between atoms other than H it is O–N at 2.81 Å.", "The relaxed crystal is itself among the listed phases, and the Materials Project or the COD lists a sample in its space group.", "No moments survive from a start with parallel spins.", "The band gap is indirect, from the zone-boundary point k = (0.5, 0, 0) to a point near k = (0.5, 0.25, 0). At their nearest, the two edges' k-points lie 0.24 Å⁻¹ apart. The least direct gap lies at a point near k = (0.5, 0.19, 0). Here k is in the reciprocal axes of the conventional cell."]}, "run_times": {"relaxation_and_ground_state": ["The learned potential PET-MAD, first guess at the structure, which DFT may not use (68 atoms): 35 s on 4 vCPUs (AMD EPYC).", "r²SCAN+rVV10 single point, 2 runs (68 atoms, 12 k-points, spin-polarised): 32 to 34 s each on 16 vCPUs (Intel Xeon).", "r²SCAN+rVV10 relaxation, 3 runs (68 atoms): from 24 s (48 k-points, 2 steps) to 86 s (12 k-points, 14 steps) on 16 vCPUs (Intel Xeon), summing to 2.5 min.", "r²SCAN+rVV10 single point with band energies, 2 runs (68 atoms, 12 k-points): 24 s (bands at 14 k-points) and 61 s (bands at 42 k-points) on 16 vCPUs (Intel Xeon).", "Together these used 83 vCPU-minutes."]}}